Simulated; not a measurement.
{"formula": "SrTeO4", "space_group": "Pbcn", "property": "elastic stiffness", "method": {"name": "r²SCAN, from the stresses under strains of about 1% with the atoms relaxed, at 0 K", "program": "dft", "known_error": "In our tests of r²SCAN on semiconductors and insulators without moments, the bulk modulus was typically 6% from the measured one (167 crystals), and the shear modulus 4%, mostly too high (57)."}, "notes": ["The constants are the independent ones, in Voigt's notation, with x along a and y in the plane of a and b.", "The first three moduli are a polycrystal's, as Hill's means of Reuss's and Voigt's bounds, and they give the sound speeds and the Debye temperature. The hydrostatic bulk modulus is a single crystal's, in the limit of zero pressure. The minimum conductivity is Cahill's estimate of what vibrations alone would carry in the same solid fully disordered, at high temperature, and isn't the crystal's.", "An elastically stable crystal can still have unstable vibrations.", "The values leave out spin–orbit coupling.", "The remaining notes are on the crystal's structure and ground state.", "The gap in r²SCAN is typically 20 to 30% too narrow, by our tests."], "caution": "Some of these results are doubtful; see the notes after them.", "values": {"bulk_modulus_GPa": 83.1, "shear_modulus_GPa": 27.0, "young_modulus_GPa": 73.2, "poisson_ratio": 0.35, "elastically_stable": true, "elastic_constants_GPa": {"C11": 107, "C12": 59.3, "C13": 53.8, "C22": 154, "C23": 58.7, "C33": 156, "C44": 40.3, "C55": 49.6, "C66": 5.8}, "density_g_per_cm3": 5.01, "hydrostatic_bulk_modulus_GPa": 81.7, "bulk_modulus_bounds_GPa": [81.7, 84.5], "shear_modulus_bounds_GPa": [18.6, 35.5], "universal_anisotropy_index": 4.6, "bulk_over_shear_modulus": 3.07, "young_moduli_along_x_y_z_GPa": [77.2, 115, 122], "linear_compressibilities_along_x_y_z_per_TPa": [6.09, 2.92, 3.22], "longitudinal_sound_speed_km_per_s": 4.88, "transverse_sound_speed_km_per_s": 2.32, "mean_sound_speed_km_per_s": 2.61, "debye_temperature_K": 313, "minimum_lattice_thermal_conductivity_W_per_m_K": 0.86}, "structure": {"cell": {"a": 5.6, "b": 13.15, "c": 5.03}, "sites": [["Sr", "4c", 0, 0.1664, 0.25], ["Te", "4c", 0, 0.4302, 0.25], ["O", "8d", 0.1874, 0.4577, 0.5724], ["O", "8d", 0.2143, 0.3333, 0.1314]], "relaxed_in": "r²SCAN", "starting_structure": "a measured one from the Crystallography Open Database"}, "ground_state": {"method": "r²SCAN", "program": "dft", "energy_above_hull_meV_per_atom": 0, "magnetic_order": "none"}, "notes_on_the_results": {"notes": ["The crystal is so anisotropic that its polycrystal's shear modulus, and what follows from that, is only a rough guide."]}, "run_times": {"this_property": ["r²SCAN relaxation in a fixed cell for the elastic constants, 7 runs (24 atoms, 60 k-points): from 38 s (5 steps) to 3.4 min (6 steps) on 4 vCPUs, summing to 8.6 min."]}}